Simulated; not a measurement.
{"formula": "Ca2Pt3AgGa4", "space_group": "P-4m2", "property": "electric field gradients and quadrupole couplings", "method": {"name": "r²SCAN", "program": "dft", "known_error": "These runs use's own PAW data, which differ from the ground state's."}, "notes": ["The gradients are for atoms at rest. Vzz is the tensor's principal value of largest size. A coupling is the size of eQVzz/h, for the isotope's tabulated quadrupole moment Q (Stone, IAEA, INDC(NDS)-0833, 2021). A site's number counts its element's sites in the structure's order.", "Spin–orbit coupling is left out, which can move the gradients at and beside Pt. In our tests it moved some heavy elements' by next to nothing, and Bi's in Bi₂Se₃ by over half."], "caution": "Some of these results are doubtful; see the notes after them.", "structure": {"cell": {"a": 4.278, "c": 10.461}, "sites": [["Ca", "2g", 0, 0.5, 0.2537], ["Pt", "1a", 0, 0, 0], ["Pt", "2g", 0, 0.5, 0.6308], ["Ag", "1b", 0.5, 0.5, 0], ["Ga", "1c", 0.5, 0.5, 0.5], ["Ga", "1d", 0, 0, 0.5], ["Ga", "2g", 0, 0.5, 0.8659]], "relaxed_in": "r²SCAN", "starting_structure": "a calculated one from the Alexandria database"}, "values": {"sites": {"Ca": {"Vzz_1e21_V_per_m2": 1.42, "asymmetry": 0.3, "isotope": "43Ca", "quadrupole_coupling_size_MHz": 1.41, "highest_NQR_line_MHz": 0.298}, "Pt1": {"Vzz_1e21_V_per_m2": 4.15, "asymmetry": 0.0, "Vzz_axis": "along c"}, "Pt2": {"Vzz_1e21_V_per_m2": -5.52, "asymmetry": 0.09, "Vzz_axis": "along c (towards a neighbouring Ga)"}, "Ag": {"Vzz_1e21_V_per_m2": 8.04, "asymmetry": 0.0}, "Ga1": {"Vzz_1e21_V_per_m2": -1.46, "asymmetry": 0.0, "isotope": "69Ga", "quadrupole_coupling_size_MHz": 6.03, "highest_NQR_line_MHz": 3.02}, "Ga2": {"Vzz_1e21_V_per_m2": -2.21, "asymmetry": 0.0, "isotope": "69Ga", "quadrupole_coupling_size_MHz": 9.14, "highest_NQR_line_MHz": 4.57}, "Ga3": {"Vzz_1e21_V_per_m2": 5.14, "asymmetry": 0.84, "isotope": "69Ga", "quadrupole_coupling_size_MHz": 21.2, "highest_NQR_line_MHz": 11.8}}}, "ground_state": {"method": "r²SCAN", "program": "dft", "energy_above_hull_meV_per_atom": 25, "magnetic_order": "none"}, "notes_on_the_results": {"notes": ["By Löwdin's projections in the DFT code, Pt1's d orbitals hold 9.07 electrons, and dxy + dx²−y² − (dxz + dyz)/2 − dz² is −0.07, with z along the axis of Vzz; Pt2's d orbitals hold 9.04 electrons, and dxy + dx²−y² − (dxz + dyz)/2 − dz² is +0.02, with z along the axis of Vzz. These counts move charge from anions to cations, so they compare only between sites with like neighbours, and to about 0.03 electron. A positive imbalance makes Vzz more positive, but uneven p orbitals, which aren't counted, often outweigh it.", "The gradient at Pt1 and Pt2 is what is left of large parts that cancel.", "At Ca, Ag, Ga1, Ga2 and Ga3, a coarser mesh of k-points may change the gradient by up to a quarter, or by 0.04 × 10²¹ V/m² where it is small.", "We haven't compared a gradient at Pt1 and Pt2 with measurement, so the known error doesn't cover it.", "Where the asymmetry is near 1, Vzz's sign and axis say little."]}, "run_times": {"this_property": ["r²SCAN single point with electric field gradients (10 atoms, 2,048 k-points): 3.3 min on 4 vCPUs (Intel Xeon).", "r²SCAN single point with electric field gradients on a coarser k-mesh as a check (10 atoms, 968 k-points): 60 s on 4 vCPUs (Intel Xeon).", "r²SCAN single point (10 atoms, 486 k-points): 53 s on 4 vCPUs (AMD EPYC).", "Together these used 21 vCPU-minutes."]}}